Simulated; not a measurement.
{"formula": "LaRhSn2", "space_group": "Cmcm", "property": "surface energy and work function", "of": {"face": "(1 0 0)", "termination": "LaRhSn2, with LaRhSn2 at 2.33 Å beneath it as cut"}, "method": {"name": "r²SCAN on a slab", "program": "dft", "known_error": "In our r²SCAN tests, work functions were 0.2 eV too low on average and up to 0.7 (37 faces of 16 crystals), and five elements' mean surface energies within 21% of measurement; compounds' are untested."}, "notes": ["The surface stress is rough: in our test on one face of a metal, it went from 0.8 to 1.9 N/m with the mesh and the thickness.", "The cut breaks 16.8 La–Sn (3.24 to 3.71 Å), 9.6 La–Rh (3.44 to 3.48 Å), 4.8 Rh–Sn (2.65 Å) and 4.8 Sn–Sn (3.35 Å) bonds per nm², for the two new faces together.", "The slab is bare and stoichiometric. A learned potential (PET-OMat) chose its cut and starting positions, from which r²SCAN relaxed it. A reconstruction may have been missed, and no other thickness was tried.", "The values leave out spin–orbit coupling."], "structure": {"cell": {"a": 4.666, "b": 17.208, "c": 9.7}, "sites": [["La", "4a", 0, 0, 0], ["La", "4c", 0, 0.2046, 0.25], ["Rh", "8f", 0, 0.353, 0.5035], ["Sn", "4c", 0, 0.4086, 0.25], ["Sn", "4c", 0, 0.5736, 0.25], ["Sn", "8f", 0, 0.1977, 0.589]], "relaxed_in": "r²SCAN", "starting_structure": "a calculated one from the Materials Project", "slab": {"atoms": 80, "thickness_A": 11.7, "surface_cell": {"a": 9.7, "b": 17.21, "gamma": 90.0}}}, "values": {"surface_energy_J_per_m2": 1.11, "work_function_eV": 3.88, "tensile_surface_stress_averaged_over_directions_N_per_m": 1.3, "outer_atoms_move_out_from_slab_middle_A": {"La": {"least": -0.51, "greatest": 0.07}, "Sn": {"least": 0.15, "greatest": 0.31}, "Rh": -0.16}}, "ground_state": {"method": "r²SCAN", "program": "dft", "energy_above_hull_meV_per_atom": 0, "magnetic_order": "none"}, "run_times": {"this_property": ["The learned potential PET-OMat, first guess at the structure, which DFT may not use (16 atoms): 7 s on 4 vCPUs (AMD EPYC).", "The learned potential PET-OMat, screening and relaxations of candidate slabs, 3 runs (at most 112 atoms): from 49 s (1 face) to 5.9 min (14 faces) on 16 vCPUs (AMD EPYC), summing to 8.2 min.", "r²SCAN relaxation in a fixed cell, 4 runs (cell with vacuum): from 2.3 min (80 atoms, 12 k-points, 8 steps) to 7.8 min (64 atoms, 24 k-points, 6 steps) on 16 vCPUs, summing to 18 min.", "r²SCAN single point, 8 runs: from 34 s (16 atoms, 588 k-points) to 4.8 min (64 atoms, 48 k-points, cell with vacuum) on 16 vCPUs, summing to 21 min.", "Together these used 13 vCPU-hours.", "These runs were for 4 cuts of its faces together."]}}